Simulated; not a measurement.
{"formula": "Bi3AsTe3", "space_group": "P2_1/m", "property": "Seebeck coefficient against doping and temperature", "of": {"carriers": "holes"}, "method": {"name": "Boltzmann equation at a constant relaxation time, on r²SCAN's bands with spin–orbit coupling and without rVV10", "program": "The DFT code and BoltzTraP2 26.3.1", "known_error": "In our tests on six undoped semimetals at 300 K, it had the wrong sign in four, and missed the measured coefficients by 9 to 177 μV/K. In later tests with the DFT code on ScAs and WSi₂, whose bands overlap by over 1 eV, it had the right signs, and missed their small coefficients by up to 7 μV/K. Our only test on a doped crystal whose bands overlap by over 0.1 eV in r²SCAN was Cu₃SbSe₄, which is really a semiconductor, and there it missed measured coefficients by up to 340 μV/K."}, "notes": ["BoltzTraP2 interpolated the bands from 704 k-points that symmetry leaves distinct, and misses further points near the edges by about 8 meV.", "Each mass is that of one parabolic band with as many holes and the same conductivity or Seebeck coefficient. Those are of the holes alone, and count the undoped crystal's own among them.", "The values without an axis are for grains of all orientations side by side. In so low a symmetry the axes are the conductivity's principal ones, which are found anew at each doping and temperature.", "While one sign of carrier conducts, the coefficient depends on how the relaxation time changes with energy, and not on its length. The second set of values has scattering in proportion to the density of states, which in doped crystals missed measurements by more, nearly always falling short, and sometimes had the wrong sign. Among undoped semimetals it had the measured sign in CoSi, NbP, NbAs, TaAs and ScAs, but on r²SCAN's bands not in Fe₂VAl.", "Doping only moves the Fermi level in the static crystal's bands, which is crude at 10²¹ per cm³. Phonon drag and polarons are left out, and whether the crystal can be so doped or so heated isn't calculated.", "The remaining notes are on the crystal's structure and ground state.", "Without spin–orbit coupling, the gap in r²SCAN+rVV10 of a compound of Pb, Bi or Po can be far wider than the real one, as it is in PbTe and Bi₂Te₃.", "With spin–orbit coupling a gap in r²SCAN+rVV10 is usually too narrow, so it needn't be nearer the real one than the gap without."], "caution": "Some of these results are doubtful; see the notes after them.", "structure": {"cell": {"a": 8.811, "b": 4.335, "c": 12.25, "beta": 90.6}, "sites": [["Bi", "2e", 0.0887, 0.25, 0.372], ["Bi", "2e", 0.1245, 0.25, 0.8703], ["Bi", "2e", 0.6139, 0.25, 0.3596], ["As", "2e", 0.1251, 0.25, 0.6265], ["Te", "2e", 0.1377, 0.25, 0.1291], ["Te", "2e", 0.6235, 0.25, 0.1186], ["Te", "2e", 0.6249, 0.25, 0.6332]], "relaxed_in": "r²SCAN+rVV10", "starting_structure": "a calculated one from the Alexandria database"}, "values": {"net_doping_per_cm3": [1e+18, 1e+19, 1e+20, 1e+21], "seebeck_coefficient_microvolt_per_K": {"300 K": [-65, -61, -17, 51], "600 K": [-96, -94, -69, 81], "900 K": [-106, -105, -93, 48]}, "seebeck_coefficient_with_scattering_by_density_of_states_microvolt_per_K": {"300 K": [-60, -59, -49, 26], "600 K": [-93, -93, -91, -13], "900 K": [-102, -102, -103, -63]}, "seebeck_coefficient_by_axis_microvolt_per_K": {"best conducting": {"300 K": [-51, -47, -10, 45], "600 K": [-79, -77, -55, 65], "900 K": [-89, -88, -78, 37]}, "second": {"300 K": [-56, -52, -10, 49], "600 K": [-112, -109, -82, 106], "900 K": [-129, -128, -115, 69]}, "third": {"300 K": [-106, -104, -48, 64], "600 K": [-104, -102, -75, 75], "900 K": [-101, -100, -87, 37]}}, "conductivity_over_relaxation_time_1e18_per_ohm_m_s": {"300 K": [9.5, 9.3, 8.0, 21], "600 K": [17, 17, 15, 21], "900 K": [28, 28, 26, 24]}, "conductivity_over_relaxation_time_by_axis_1e18_per_ohm_m_s": {"best conducting": {"300 K": [13, 13, 12, 27], "600 K": [22, 21, 19, 26], "900 K": [32, 32, 30, 28]}, "second": {"300 K": [9.0, 8.9, 8.0, 19], "600 K": [17, 17, 15, 20], "900 K": [29, 29, 27, 24]}, "third": {"300 K": [6.3, 6.1, 4.4, 17], "600 K": [13, 13, 11, 17], "900 K": [22, 22, 20, 19]}}, "undoped_seebeck_coefficient_microvolt_per_K": {"300 K": -65, "600 K": -96, "900 K": -106}, "undoped_seebeck_coefficient_with_scattering_by_density_of_states_microvolt_per_K": {"300 K": -60, "600 K": -93, "900 K": -102}, "undoped_seebeck_coefficient_by_axis_microvolt_per_K": {"best conducting": {"300 K": -51, "600 K": -79, "900 K": -89}, "second": {"300 K": -57, "600 K": -112, "900 K": -129}, "third": {"300 K": -106, "600 K": -104, "900 K": -101}}, "undoped_conductivity_over_relaxation_time_1e18_per_ohm_m_s": {"300 K": 9.5, "600 K": 17, "900 K": 28}, "undoped_conductivity_over_relaxation_time_by_axis_1e18_per_ohm_m_s": {"best conducting": {"300 K": 13, "600 K": 22, "900 K": 32}, "second": {"300 K": 9.1, "600 K": 17, "900 K": 29}, "third": {"300 K": 6.4, "600 K": 13, "900 K": 22}}, "undoped_carriers_of_each_sign_per_cm3": {"300 K": 7e+19, "600 K": 1.5e+20, "900 K": 2.8e+20}, "fermi_level_below_the_valence_band_top_eV": {"300 K": [0.04, 0.04, 0.07, 0.2], "600 K": [0.03, 0.03, 0.05, 0.19], "900 K": [0.02, 0.02, 0.04, 0.16]}, "conductivity_mass_in_electron_masses": {"300 K": [0.77, 0.78, 0.85, 1.4], "600 K": [1.1, 1.1, 1.1, 1.5], "900 K": [1.3, 1.3, 1.4, 1.6]}, "seebeck_mass_in_electron_masses": {"300 K": [1.1, 1.1, 1.2, 1.8], "600 K": [1.5, 1.5, 1.6, 2.0], "900 K": [1.8, 1.8, 1.8, 2.0]}, "highest_power_factor_over_relaxation_time_1e10_W_per_m_K2_s": {"300 K": 6.7, "600 K": 14, "900 K": 5.5}, "doping_at_that_power_factor_per_cm3": {"300 K": 6e+20, "600 K": 1e+21, "900 K": 1e+21}, "seebeck_coefficient_at_that_power_factor_microvolt_per_K": {"300 K": 67, "600 K": 81, "900 K": 48}, "overlap_of_these_bands_eV": 0.12}, "ground_state": {"method": "r²SCAN+rVV10", "program": "dft", "energy_above_hull_meV_per_atom": 73, "magnetic_order": "none"}, "notes_on_the_results": {"notes": ["The undoped crystal's own electrons and holes change the coefficient by 10 μV/K or more up to 10²⁰ per cm³ at 300 K, up to 10²¹ at 600 K and up to 10²¹ at 900 K, and the second set's often at heavier doping and lower temperature too. Those values, of which some even have their sign reversed, hang on the overlap, and on giving electrons and holes the same relaxation time. r²SCAN can close a real gap. HSE06 gives these bands no gap.", "The bands have an overlap of 0.12 eV, against a gap of 0.28 eV without spin–orbit coupling. A narrow gap or an overlap can change much with the method, and these results with it.", "Within 0.3 eV of their top, the valence bands have maxima at the zone-boundary point k = (0.5, 0, −0.5) (one valley), at the zone-boundary point k = (0.5, 0, 0) (one valley), at a point near k = (0.23, 0.13, −0.39) (4 valleys, 0.10 eV lower), at a point near k = (0.46, 0.1, 0.25) (4 valleys, 0.25 eV lower) and further off at other points. Here k is in the reciprocal axes of the conventional cell. Valleys with a barrier of under 15 meV between them count as one.", "The undoped values hang on the overlap, and the coefficient above all on the assumption that electrons and holes have the same relaxation time.", "The highest power factor is sought among the dopings of 10¹⁷ to 10²¹ per cm³ that give the coefficient the carriers' own sign, and leave the Fermi level within 0.5 eV of the overlap. At 600 and 900 K it is still rising at one of those limits. At 300, 600 and 900 K its coefficient is under 100 μV/K in size, so the carriers' own conduction of heat would leave a poor thermoelectric.", "The remaining notes are on the crystal's structure and ground state.", "The crystal's strongest bonds, judged by their lengths, formed layers before its relaxation, and now form a three-dimensional network.", "Spin–orbit coupling takes the ground state's density of states at the Fermi level from 0.00 to 0.10 per eV per atom."]}, "run_times": {"this_property": ["r²SCAN single point, 2 runs (14 atoms): 12 s (24 k-points) and 25 s (84 k-points) on 4 vCPUs.", "r²SCAN single point with band energies, 5 runs (14 atoms, 48 k-points): from 25 s (bands at 11 k-points) to 87 s (bands at 95 k-points) on 4 vCPUs (Intel Xeon), summing to 4.7 min.", "r²SCAN+SOC single point with band energies, 7 runs (14 atoms, 48 k-points): from 32 s (bands at 28 k-points) to 1.8 min (bands at 130 k-points) on 16 vCPUs (AMD EPYC), summing to 9.9 min.", "BoltzTraP2, band interpolation and Boltzmann transport (14 atoms, 15 bands, 704 irreducible k-points): 15 s on 4 vCPUs (AMD EPYC).", "BoltzTraP2, band interpolation and search for valleys (14 atoms, 15 bands, 704 irreducible k-points): 12 s on 4 vCPUs (AMD EPYC).", "Together these used 3.0 vCPU-hours."]}}